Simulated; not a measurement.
{"formula": "BaAu2SiSe4", "space_group": "I222", "property": "dielectric response", "method": {"name": "r²SCAN perturbation theory for the field, and r²SCAN+rVV10 finite displacements for the vibrations, at 0 K", "program": "dft", "known_error": "In our tests against measurements, in r²SCAN, electronic permittivities over 5, in transition metals' compounds, were typically 16% too high (12 crystals), and static ones under 20 in those compounds were 13% off (10, mostly measured at room temperature)."}, "notes": ["In our tests on crystals that have gaps under 1.5 eV and no Pb or Bi, the electronic permittivity was up to 40% off.", "The indices and the reflectance, at normal incidence, hold well below the gap and above the vibrations, and the polarisability is by Clausius and Mossotti's relation. A single permittivity is a mean over directions, and the single index and the reflectance follow from the mean electronic permittivity. The principal indices are listed lowest first, and the birefringence is their spread.", "Tensors have x along a and y in the plane of a and b, and a Born tensor is that of the atom at its site's listed position, with a row for each direction of the field.", "The listed frequencies are harmonic, at Γ and transverse, with each degenerate set given once. Stability away from Γ wasn't calculated.", "The static permittivity is for a cell that keeps its shape, so it leaves out any part from a piezoelectric strain.", "The values leave out spin–orbit coupling."], "caution": "Some of these results are doubtful; see the notes after them.", "values": {"static_permittivity": 12.6, "electronic_permittivity": 6.83, "ionic_permittivity": 5.74, "refractive_index": 2.61, "principal_refractive_indices": [2.476, 2.583, 2.772], "birefringence": 0.296, "reflectance_below_the_gap": 0.199, "electronic_polarisability_Å3_per_formula_unit": 34.0, "static_permittivity_tensor": [[13.9, 0, 0], [0, 14.6, 0], [0, 0, 9.22]], "electronic_permittivity_tensor": [[7.68, 0, 0], [0, 6.67, 0], [0, 0, 6.13]], "born_charges_e": [{"site": "Ba", "mean": 2.89, "tensor": [[2.23, 0, 0], [0, 3.07, 0], [0, 0, 3.39]]}, {"site": "Au", "mean": 0.49, "tensor": [[0.9, -0.26, 0], [-0.28, 0.6, 0], [0, 0, -0.02]]}, {"site": "Si", "mean": 2.52, "tensor": [[3.29, 0, 0], [0, 1.64, 0], [0, 0, 2.63]]}, {"site": "Se", "mean": -1.6, "tensor": [[-1.83, -0.54, -0.33], [-0.22, -1.48, -0.16], [0.07, -0.14, -1.49]]}], "infrared_active_frequencies_cm-1": [28, 29, 47, 57, 65, 82, 104, 104, 111, 140, 152, 187, 219, 227, 382, 403, 414], "permittivity_that_each_adds": [1.41, 1.64, 0.02, 0.17, 0.19, 0.52, 0.49, 0.29, 0.18, 0.01, 0.22, 0.01, 0.1, 0.03, 0.26, 0.14, 0.07], "other_optical_frequencies_cm-1": [82, 122, 190, 213], "highest_polar_longitudinal_frequency_cm-1": 421}, "structure": {"cell": {"a": 6.599, "b": 7.921, "c": 8.252}, "sites": [["Ba", "2a", 0, 0, 0], ["Au", "4j", 0, 0.5, 0.1762], ["Si", "2c", 0, 0, 0.5], ["Se", "8k", 0.1929, 0.1739, 0.6605]], "relaxed_in": "r²SCAN+rVV10", "starting_structure": "a calculated one, made by putting other elements into a structure from the Materials Project or the Crystallography Open Database and relaxing it with the learned potential PET-OMat"}, "ground_state": {"method": "r²SCAN+rVV10", "program": "dft", "energy_above_hull_meV_per_atom": 26, "magnetic_order": "none"}, "notes_on_the_results": {"notes": ["The least direct gap is only 1.14 eV in r²SCAN+rVV10, whose gaps are usually too narrow, so the electronic permittivity and the figures that grow with it may be too large. In our tests r²SCAN's ε∞ was 7% above measurement in GaAs, but 29% in Cu₂O, whose band edge has d states.", "Of the 5.74 that the ions add to the mean permittivity, 1.64 comes from the vibration at 29 cm⁻¹ (kinetic energy 49% Ba, 26% Se and 25% Au), 1.41 from that at 28 cm⁻¹ (50% Ba, 30% Se and 19% Au) and 0.52 from that at 82 cm⁻¹ (55% Se, 17% Ba, 17% Au and 11% Si). The polar vibrations' mean frequency, weighted by what each adds and taken over inverse squares, is 37 cm⁻¹.", "The lowest optical vibration's kinetic energy is 50% Ba, 30% Se and 19% Au, and the highest one's 83% Si and 17% Se.", "The remaining notes are on the crystal's structure and ground state.", "At its size, the gap in r²SCAN+rVV10 is typically 20 to 40% too narrow, by our tests, and can be under half the real one."]}, "run_times": {"this_property": ["r²SCAN+rVV10 finite-difference Γ-point phonons with their ground state (8 atoms, 96 k-points): 2.3 min on 4 vCPUs (Intel Xeon 6975P-C).", "r²SCAN+rVV10 finite-difference Γ-point phonons with their ground state (8 atoms, 384 k-points): 2.2 min on 16 vCPUs (AMD EPYC).", "r²SCAN DFPT permittivity and Born charges with their ground state (8 atoms, 96 k-points, further k-points of its own for the field's response): 1.8 min on 4 vCPUs (Intel Xeon 6975P-C).", "Together these used 51 vCPU-minutes."]}}